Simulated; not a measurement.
{"formula": "Ti3SnB", "space_group": "P6_3/mmc", "property": "electric field gradients and quadrupole couplings", "method": {"name": "r²SCAN", "program": "dft", "known_error": "In our tests on 74 crystals, 83 quadrupole couplings of various elements lay typically 10% from the measured ones, and within 25% four times in five, though small ones can be far off."}, "notes": ["The gradients are for atoms at rest. Vzz is the tensor's principal value of largest size. A coupling is the size of eQVzz/h, for the isotope's tabulated quadrupole moment Q (Stone, IAEA, INDC(NDS)-0833, 2021).", "Spin–orbit coupling is left out, which can move the gradients at and beside Sn. In our tests it moved some heavy elements' by next to nothing, and Bi's in Bi₂Se₃ by over half."], "caution": "Some of these results are doubtful; see the notes after them.", "values": {"sites": {"Ti": {"Vzz_1e21_V_per_m2": 6.91, "asymmetry": 0.57, "isotope": "49Ti", "quadrupole_coupling_size_MHz": 41.3, "highest_NQR_line_MHz": 8.55}, "Sn": {"Vzz_1e21_V_per_m2": -2.88, "asymmetry": 0.0}, "B": {"Vzz_1e21_V_per_m2": 0.8, "asymmetry": 0.0, "Vzz_axis": "along c", "isotope": "11B", "quadrupole_coupling_size_MHz": 0.783, "highest_NQR_line_MHz": 0.392}}}, "structure": {"cell": {"a": 6.036, "c": 4.931}, "sites": [["Ti", "6h", 0.8294, 0.6588, 0.25], ["Sn", "2c", "1/3", "2/3", 0.25], ["B", "2a", 0, 0, 0]], "relaxed_in": "r²SCAN", "starting_structure": "a calculated one from the Alexandria database"}, "ground_state": {"method": "r²SCAN", "program": "dft", "energy_above_hull_meV_per_atom": 39, "magnetic_order": "none"}, "notes_on_the_results": {"notes": ["By Löwdin's projections, B's p orbital along the axis of Vzz holds 0.78 electrons, and the two across it 0.98 each on average. These counts move charge from anions to cations, so they compare only between sites with like neighbours, and to about 0.03 electron. In our tests such counts followed large changes of a gradient, but not always those of about 10%.", "At Ti and Sn, a coarser mesh of k-points may change the gradient by up to a quarter, or by 0.04 × 10²¹ V/m² where it is small."]}, "run_times": {"this_property": ["r²SCAN single point with electric field gradients (10 atoms, 3,332 k-points): 13 s on 16 vCPUs (AMD EPYC).", "r²SCAN single point with electric field gradients (10 atoms, 1,573 k-points): 11 s on 4 vCPUs (AMD EPYC).", "r²SCAN single point (10 atoms, 640 k-points): 16 s on 4 vCPUs (AMD EPYC).", "Together these used 5.3 vCPU-minutes."]}}